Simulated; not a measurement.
{"formula": "Mn4NiPd5", "space_group": "C2/m", "property": "orbital make-up of the electronic states", "method": {"name": "r²SCAN, with Löwdin's projections of the states", "program": "our DFT code", "known_error": "In our tests on 61 crystals, our DFT code and VASP agreed within 0.05 eV on a centre and 1 point on a share nine times in ten, but another choice of orbitals often changes a share by 10 to 60% of itself, and typically moves a centre by 0.1 eV, or by 0.3 for an early metal's d and 0.7 for a metal's p."}, "notes": ["Our DFT code projects the states on free atoms' orbitals, made orthogonal by Löwdin's method, and our own script averages over energy, so counts and shares are approximate.", "A shell's centre is the mean energy of the middle 80% of its filled states, over all its element's atoms, and its marks are the means around their 10% and 90% points. Its count includes its share of the bonds, so a formally empty shell has one too.", "Energies are from the Fermi level, and states are counted down to −12 eV. A shell may have gaps between its marks, so its centre is a mean and needn't be a level. Weight in a distant band can pull a mark far out, and the centre too.", "Densities of states are of both spins, and are converged to about 5%, except beside narrow peaks and in dips. Those at the Fermi level are averaged over about 0.1 eV, so beside a steep edge they take in its tail.", "The rest of the states lies in shells that aren't named, such as most elements' outer s, or in no orbital, as between the atoms. Most metals' empty p shells aren't projected on, so their neighbours' counts and shares take in part of that weight.", "The remaining notes are on the crystal's structure and ground state.", "r²SCAN can give a metal moments that are too large, or that the real one lacks, and can choose the wrong order.", "r²SCAN's large moments on Mn made several metals' volumes over 5% too large in our tests."], "values": {"filled_shells": {"Mn 3d": {"electrons_per_atom": 5.4, "centre_eV": -3.2, "lower_mark_eV": -4.8, "upper_mark_eV": -1.3}, "Ni 3d": {"electrons_per_atom": 8.9, "centre_eV": -1.15, "lower_mark_eV": -3.0, "upper_mark_eV": -0.4}, "Pd 4d": {"electrons_per_atom": 9.4, "centre_eV": -3.07, "lower_mark_eV": -4.9, "upper_mark_eV": -1.1}}, "states_at_the_fermi_level_per_eV_per_atom": 0.37, "mean_states_per_eV_per_atom_in_ranges_from_the_fermi_level": {"−1.5 to 0 eV": 1.21, "−0.3 to 0 eV": 0.56, "0 to 0.3 eV": 0.3, "0 to 1.5 eV": 0.34}, "shares_at_the_fermi_level_percent": {"Pd 4d": 27, "Ni 3d": 21, "Mn 3d": 18, "the rest": 34}, "states_at_the_fermi_level_per_eV_per_atom_of_its_element": {"Mn 3d": 0.17, "Ni 3d": 0.78, "Pd 4d": 0.2}}, "structure": {"cell": {"a": 13.89, "b": 3.953, "c": 5.374, "beta": 104.08}, "sites": [["Mn", "4i", 0.196, 0, 0.1078], ["Mn", "4i", 0.4066, 0, 0.6875], ["Ni", "2a", 0, 0, 0], ["Pd", "2c", 0, 0, 0.5], ["Pd", "4i", 0.2038, 0, 0.6126], ["Pd", "4i", 0.3977, 0, 0.1726]], "relaxed_in": "r²SCAN", "starting_structure": "a calculated one from the Alexandria database"}, "ground_state": {"method": "r²SCAN", "program": "our DFT code", "energy_above_hull_meV_per_atom": 51, "magnetic_order": "antiferromagnetic"}, "notes_on_the_results": {"notes": ["Within 1.5 eV of the Fermi level the density of states, per eV and atom and averaged over about 0.1 eV, is highest (1.56) at −1.30 eV. Within 1.5 eV of the Fermi level it is lowest (0.14) at +0.85 eV."]}, "run_times": {"this_property": ["Our DFT code, r²SCAN single point with density of states (20 atoms, 189 k-points, 1,105-point k-mesh for the density of states, spin-polarised): 4.4 min on 16 vCPUs (Intel Xeon)."]}}